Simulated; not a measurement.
{"property": "capture of carriers at a defect's level", "host": "4H-SiC", "formula": "SiC", "space_group": "P6_3mc", "defect": "S on a site of C next to Si on a site of C", "symbol": "S_C–Si_C", "level": "(+2/+1)", "lies_on": "the hexagonal site of C and the quasi-cubic site of C", "series": ["Capture at the levels of S_C–Si_C in 4H-SiC", "Capture at the (+2/+1) level of S_C in 4H-SiC, alone and with a neighbouring defect", "Capture at the (+2/+1) level of Si_C in 4H-SiC, alone and with a neighbouring defect"], "method": "Every value is calculated by DFT, and not measured, in our plane-wave PAW DFT code. Each is under its method's name: the screened hybrid HSE06; DD-r²SCAN, which is r²SCAN with a share of 1/ε∞ = 0.151 of unscreened exact exchange; the middle-range hybrid HISS; or plain r²SCAN, whose gap is too narrow. The cell has 160 sites, on r²SCAN's lattice, with a shifted 2×2×2 k-mesh and smooth cutoffs centred on 390 eV (HSE06, DD-r²SCAN, HISS and r²SCAN). Each charge's start came from a search of many sites, shapes and spins in r²SCAN and HSE06, on an earlier build. HSE06 relaxed those starts. To find two states that a downhill path joins, one charge's structure is then given the other charge and relaxed. Each method relaxed both states at those spins, and followed each along the line through the minima, with closed shells kept unpolarised. Lower electronic states were searched for at both minima's structures, and not at the other points. The points take a looser SCF tolerance than the default, which moved a test's energy by under 0.2 meV. Where the carrier leaves its orbital on the defect, the difference of the two curves is extended as a straight line. Levels have Kumagai and Oba's correction (Phys. Rev. B 89, 195205), and count from that method's own band edges. The ions beyond the cell are added, as a second vibration that a point charge displaces, to the relaxation energies, Huang–Rhys factors, light, barriers and cross-sections. Cross-sections follow Alkauskas, Yan and Van de Walle (Phys. Rev. B 90, 075202), on each method's anharmonic curves. All take HSE06's electron–phonon coupling with the bands within 26 meV of the edge, uncorrected for the cell's charge, and a point charge's Sommerfeld factor at HSE06's harmonic mean mass. That analysis is by our own code. There is no spin–orbit coupling, dispersion term, vibrational entropy or narrowing of the gap by vibrations.", "lab_check": {"result": "This kind missed most of the marks that were set before it was compared with measurements. Only its levels passed. The figures are HSE06's, mostly for Si, Ge and GaN, and no gate oxide or silicon nitride was checked.", "levels": "Passed in HSE06 and DD-r²SCAN, and missed in the other two. 55 of 57 were found, and missed by 0.13 eV on average (10% of the gap), and by up to 0.67. DD-r²SCAN's missed by 0.13, HISS's by 0.18 and r²SCAN's by 0.28. Differences within a host missed by 0.14 eV, which is 90% of their mean size, though those over 0.2 eV had the right sign in 93% of pairs. The only three in oxides (Ga₂O₃ and ZnO) were all about 0.4 eV too shallow (34 to 71% of their depth). HSE06's gaps of GaN and AlN are 8% too narrow, and the other hybrids' 5 to 16% too wide. Oxides' gaps may be further off.", "relaxation_energies": "Missed. 20 were too large by 0.17 eV on average (53% of the measured mean), as an offset and not a factor, and the other hybrids' were larger still. In GaN about 0.07 eV of that comes from how the measured ones are defined. Changes within a host were good to 28%, and those over 0.1 eV had the right sign in 96% of pairs. Ten phonon energies were 37% too low, largely as they leave out the ions beyond the cell.", "light": "Missed. All 16 energies were too low, by 0.45 eV on average (17%; DD-r²SCAN's missed by 12% and HISS's by 11%) and by up to 1.3 in ZnO, though changes over 0.2 eV within a host all had the right sign. Ten widths in GaN were within 11% on average, but their order was unreliable.", "cross_sections": "Missed badly. 30 of 44 got a value. The 16 that release under three times their relaxation energy were off by a median factor of 10, and by up to 10⁵. The other 14 were off by a median factor of about 6,000, and by up to 10¹⁰ or more, nearly all too low, as were all 7 at attractive centres.", "barriers": "Missed. The cross-sections' own had a value for only 11, which missed by 0.02 eV on average, or as much as their size. Of the 16 classical barriers on the curves, 8 were under 0.1 eV, and the rest were 0.12 to 2.3 eV. So a high barrier or a small cross-section here doesn't show that the real capture is slow."}, "known_error": "A random sample, of 69 levels of 25 defects, was repeated in HSE06 in a cell about twice as large, at one k-point. In gaps over 2 eV the levels moved by 0.3% of the gap on average, the relaxation energies by 1.5% of their mean and the barriers by 5% of theirs. In narrower gaps those were 1.3%, 7% and 27%, the last mostly in a few cases. Cross-sections typically moved under twofold, but at worst by over 10⁵ (in Ge). By the later, fuller set of those repeats, about one in nine distances between the minima, and one in seven Huang–Rhys factors, moved by 10% or more. Searching 26 crossings in all coordinates changed their barriers by about 20% of their mean, and lowered 5 by over 0.1 eV. In a small cell, VASP's HSE06 repeated 172 sums of the two relaxation energies to 0.3% of their mean in the wider gaps, and to 0.5% in the narrower. In one more it ended in another electronic state, and was 55% higher. A barrier that rests on an extended curve is rough. Searching 61 defects again, with three times the random moves, found a lower state at 7 of their 183 stable charges (4%).", "definitions": "Q is the mass-weighted distance along the straight line from the higher charge's minimum (x = 0) to the lower's (x = 1). A charge's relaxation energy is its energy at the other's structure above its own minimum. Its phonon energy is from the cell's curvature along Q about that minimum, and its Huang–Rhys factor counts the phonons in its relaxation. A barrier on the curves is the least classical energy at which the two states meet, with the carrier at its band's edge. Tunnelling or a crossing off the line can make a real activation energy far lower, and a repulsive centre's field adds to it. Marcus's is (released − λ)²/4λ, for the mean relaxation energy λ, where the two are within twofold. A capture is inverted if it releases more than the final charge's relaxation energy. Light's energies are vertical ones, between the level and that band's edge. They're given where they lie in the gap and both charges keep the carrier on the defect, and don't show that it glows. A width is at half height, for a Gaussian. It takes one vibration along the line for all those in the cell, and so is narrower than they would give wherever soft and stiff ones both take part. A cross-section is for direct capture by many phonons alone, into one final structure, and is the coefficient over √(3kT/m), with the density-of-states mass. It leaves out capture through excited or hydrogen-like states, other vibrations, Auger capture and light, so a real one can be far larger. The carrier is taken to be in its band, though many oxides trap holes by themselves. A host's atom between the sites, with an empty site beside it, has sometimes just swung aside by about 1 Å, with its bonds whole. A small v is a vacancy.", "notes_with_values_in_HSE06_unless_they_name_another_method": ["Some of these results are doubtful; see the notes after them."], "band_gap_eV": {"HSE06": 3.14, "DD-r²SCAN": 3.5, "HISS": 3.68, "r²SCAN": 2.61}, "level_above_valence_band_eV": {"HSE06": 2.6, "DD-r²SCAN": 2.7, "HISS": 3.01, "r²SCAN": 2.1}, "distance_between_the_minima_u½Å": {"HSE06": 1.26, "DD-r²SCAN": 1.38, "HISS": 1.39, "r²SCAN": 1.26}, "longest_move_of_an_atom_Å": {"HSE06": 0.2, "DD-r²SCAN": 0.22, "HISS": 0.23, "r²SCAN": 0.2}, "part_of_each_relaxation_energy_from_ions_beyond_the_cell_eV": 0.09, "states": [{"charge": 2, "net_spin_μB": 0, "structure_in_HSE06": "One S lies on a 4-fold site of C, with 4 Si at 2.17 to 2.20 Å. One Si lies on a 4-fold site of C, with 4 Si at 2.14 to 2.16 Å. Those two atoms are 3.17 Å apart.", "relaxation_energy_eV": {"HSE06": 0.59, "DD-r²SCAN": 0.73, "HISS": 0.77, "r²SCAN": 0.6}, "phonon_energy_meV": {"HSE06": 53, "DD-r²SCAN": 55, "HISS": 56, "r²SCAN": 53}, "Huang_Rhys_factor": {"HSE06": 10.0, "DD-r²SCAN": 13.0, "HISS": 13.0, "r²SCAN": 10.0}}, {"charge": 1, "net_spin_μB": 1, "structure_in_HSE06": "One S lies on a 4-fold site of C, with 4 Si at 2.16 to 2.31 Å. One Si lies on a 4-fold site of C, with 4 Si at 2.14 to 2.16 Å. Those two atoms are 3.21 Å apart.", "relaxation_is_a_rough_one_from_an_extended_curve_in": "HSE06, DD-r²SCAN, HISS and r²SCAN", "relaxation_energy_eV": {"HSE06": 0.34, "DD-r²SCAN": 0.41, "HISS": 0.52, "r²SCAN": 0.37}, "phonon_energy_meV": {"HSE06": 38, "DD-r²SCAN": 45, "HISS": 46, "r²SCAN": 40}, "Huang_Rhys_factor": {"HSE06": 7.2, "DD-r²SCAN": 7.8, "HISS": 10.0, "r²SCAN": 7.8}}], "electron_capture": {"reaction": "S_C–Si_C(+2) + e⁻ → S_C–Si_C(+1)", "centre": "attractive", "energy_released_eV": {"HSE06": 0.54, "DD-r²SCAN": 0.8, "HISS": 0.67, "r²SCAN": 0.5}, "barrier_rests_on_an_extended_curve_in": "HSE06, DD-r²SCAN, HISS and r²SCAN", "barrier_on_the_curves_eV": {"HSE06": 0.04, "DD-r²SCAN": "0.0 to 0.1, by where the extension begins", "HISS": 0.01, "r²SCAN": 0.01}, "Marcus's_barrier_eV": {"HSE06": 0.0, "DD-r²SCAN": 0.02, "HISS": 0.0, "r²SCAN": 0.0}, "absorbed_light_that_frees_the_carrier_eV": {"HSE06": 1.13, "DD-r²SCAN": 1.54, "HISS": 1.44, "r²SCAN": 1.1}, "doubts_on_the_cross_section": "A value over 1.2e-13 cm² passes what s-wave scattering allows at 300 K, so it only shows that the capture is very fast.", "direct_multiphonon_cross_section_at_300_K_cm²": {"HSE06": 4.3e-13, "HISS": 6.4e-13, "r²SCAN": 6.1e-13}, "its_range_among_the_hybrids_in_decades": 0.2, "in_HSE06": {"coupling_eV_per_u½Å": 0.11, "coupling_taken_at": "S_C–Si_C(+1)", "Sommerfeld_factor_at_300_K": 19.0, "coefficient_at_300_K_cm³_per_s": 8.5e-06, "cross_section_cm²": {"150 K": 8.1e-13, "450 K": 3.1e-13}, "its_activation_energy_near_300_K_eV": -0.02}}, "hole_capture": {"reaction": "S_C–Si_C(+1) + h⁺ → S_C–Si_C(+2)", "centre": "repulsive", "energy_released_eV": {"HSE06": 2.6, "DD-r²SCAN": 2.7, "HISS": 3.01, "r²SCAN": 2.1}, "Marcus's_barrier_eV": {"HSE06": 2.47, "DD-r²SCAN": 1.98, "HISS": 2.18, "r²SCAN": 1.36}, "emitted_light_eV": {"HSE06": 2.01, "DD-r²SCAN": 1.97, "HISS": 2.24, "r²SCAN": 1.51}, "its_width_at_0_K_eV": {"HSE06": 0.49, "DD-r²SCAN": 0.52, "HISS": 0.54, "r²SCAN": 0.49}, "doubts_on_the_cross_section": "In HSE06 the capture releases over three times its relaxation energy, where one vibration gives far too little, and other routes usually take over.", "direct_multiphonon_cross_section_at_300_K_cm²": {"HSE06": "under 1e-24", "DD-r²SCAN": "under 1e-24", "HISS": "under 1e-24", "r²SCAN": "under 1e-24"}, "in_HSE06": {"coupling_eV_per_u½Å": 0.011, "coupling_taken_at": "S_C–Si_C(+1)", "Sommerfeld_factor_at_300_K": 0.0028}}, "agreement_between_methods": {"the_level_lies": {"in the gap's upper half": "HSE06, DD-r²SCAN, HISS and r²SCAN"}, "the_lower_barrier_on_the_curves_is": {"the electron's": "HSE06, HISS and r²SCAN"}, "the_electron's_capture_is": {"inverted": "HSE06, DD-r²SCAN, HISS and r²SCAN"}, "the_hole's_capture_is": {"inverted": "HSE06, DD-r²SCAN, HISS and r²SCAN"}, "range_of_λ_among_the_hybrids_as_percent_of_its_mean": 32}, "atoms_in_HSE06": {"orbital_that_takes_the_carrier": "By Löwdin's projections at x = 0.5 and one k-point, which can make like atoms differ, it has 18% on Si6 (mostly p), and 23% on the half of the atoms that is furthest from the defect.", "bonds_and_near_distances_that_change_most_Å_from_+2_to_+1": ["Si6–S1 2.170 → 2.306", "Si12–C2 1.875 → 1.902", "Si13–C4 1.865 → 1.891", "Si11–C3 1.862 → 1.887", "C1–Si9 1.897 → 1.874", "C1–Si10 1.896 → 1.873"], "columns": "atom | place at x = 0, in Å from the defect's middle | move to x = 1, in Å | moments at x = 0 and 1, in μB", "nearest_atoms": ["S1 | 0.80 0.46 1.29 | 0.00 0.05 0.04 | 0.00 0.03", "Si1 | -0.80 -0.46 -1.29 | 0.01 0.00 0.01 | 0.00 0.00", "Si2 | 1.02 0.59 -0.88 | 0.00 0.00 0.05 | 0.00 0.00", "Si3 | -0.76 -2.48 -0.54 | 0.00 0.00 0.00 | 0.00 0.00", "Si4 | -2.53 0.58 -0.54 | 0.00 0.00 0.00 | 0.00 0.00", "Si5 | -0.76 -0.44 -3.45 | 0.00 0.00 0.01 | 0.00 0.00", "Si6 | 0.79 2.51 2.00 | 0.00 0.19 0.07 | 0.00 0.20", "Si7 | 2.57 -0.57 2.00 | -0.02 0.01 -0.01 | 0.00 0.01", "Si8 | -1.01 -0.58 1.97 | 0.02 0.01 -0.01 | 0.00 0.01", "C1 | 0.78 2.25 3.82 | 0.00 -0.02 0.03 | 0.00 0.03", "Si9 | 2.34 1.35 4.43 | -0.01 -0.01 0.00 | 0.00 0.02", "Si10 | -0.77 1.35 4.42 | 0.01 -0.01 0.00 | 0.00 0.02", "Si11 | 2.33 4.93 1.89 | -0.02 -0.02 0.01 | 0.00 0.06", "Si12 | 0.78 4.04 4.45 | 0.00 -0.01 -0.04 | 0.00 0.06", "Si13 | -0.77 4.93 1.90 | 0.03 -0.02 0.01 | 0.00 0.06", "C2 | 0.78 4.01 6.32 | 0.00 0.00 -0.01 | 0.00 0.01", "C3 | 3.86 5.80 1.26 | -0.01 0.00 0.00 | 0.00 0.01", "C4 | -2.30 5.78 1.26 | 0.01 0.00 0.00 | 0.00 0.01"]}, "curves_in_HSE06": {"columns": "x | Q in u½Å | the cell's energy in eV above its own minimum, of S_C–Si_C(+2) | of S_C–Si_C(+1). Brackets mark a point that the curve leaves out, as one charge's electrons are changing their state there or before it, and a dash one that wasn't obtained.", "points": ["-2.10 | -2.64 | 2.616 | (2.723)", "-1.57 | -1.97 | 1.413 | (1.548)", "-1.05 | -1.32 | 0.611 | (0.765)", "-0.52 | -0.66 | 0.147 | (0.305)", "0.00 | 0.00 | 0.000 | (0.123)", "0.25 | 0.31 | 0.032 | (0.085)", "0.50 | 0.63 | 0.128 | 0.048", "0.75 | 0.94 | 0.284 | 0.015", "1.00 | 1.26 | 0.500 | 0.000", "1.81 | 2.27 | 1.582 | 0.237", "2.25 | 2.82 | 2.415 | 0.624", "2.79 | 3.51 | 3.693 | 1.418", "3.35 | 4.21 | 5.277 | 2.617"]}, "host_crystal": {"primitive_cell_Å": ["3.0779 0.0000 0.0000", "-1.5390 2.6655 0.0000", "0.0000 0.0000 10.0772"], "supercell_matrix": [[0, 4, 0], [2, -1, -1], [-5, -2, 0]], "nearest_image_Å": 12.3, "means_over_directions_in_r²SCAN": {"optical_permittivity": 6.64, "static_permittivity": 10.0, "mean_longitudinal_optical_phonon_meV": 121}, "masses_of_one_band_and_valley_in_HSE06": {"electron": {"density_of_states": 0.35, "harmonic_mean": 0.34}, "hole": {"density_of_states": 1.6, "harmonic_mean": 0.68}}}, "notes_on_the_results": {"notes_with_values_in_HSE06_unless_they_name_another_method": ["In the search for starts this pair at +1 lay above its separated parts at every Fermi level, so there it isn't bound, and would last only while they can't move."]}, "run_times": ["HSE06 relaxation and search for lower electronic states in our DFT code, 3 runs (160 atoms): 20 to 26 s each on one H100.", "HSE06 in our DFT code: both charges' relaxations, the points of both curves, and the searches for lower electronic states (160 atoms): 158 s on one H100.", "HSE06 relaxation of the perfect supercell, and band edges in the primitive cell, in our DFT code (160 atoms): 12 s on one H200.", "HSE06 electron–phonon couplings with the band edges in our DFT code (160 atoms): 68 s on one H100.", "DD-r²SCAN in our DFT code: both charges' relaxations, the points of both curves, and the searches for lower electronic states (160 atoms): 191 s on one H100.", "DD-r²SCAN relaxation of the perfect supercell, and band edges in the primitive cell, in our DFT code (160 atoms): 15 s on one H100.", "HISS in our DFT code: both charges' relaxations, the points of both curves, and the searches for lower electronic states (160 atoms): 259 s on one H100.", "HISS relaxation of the perfect supercell, and band edges in the primitive cell, in our DFT code (160 atoms): 33 s on one H200.", "r²SCAN in our DFT code: both charges' relaxations, the points of both curves, and the searches for lower electronic states (160 atoms): 1,035 s on 32 vCPUs (Intel Xeon Platinum 8488C).", "r²SCAN relaxation of the perfect supercell, and band edges in the primitive cell, in our DFT code (160 atoms): 17 s on 32 vCPUs (AMD EPYC)."]}